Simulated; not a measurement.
{"material": "amorphous Mg₀.₇Si₀.₃O₁.₃ on Si", "family": "amorphous insulators on silicon, germanium and other cubic channels", "design": {"channel": "Si", "host": "Mg", "guest": "Si", "share": 0.3, "nitrogen": 0}, "what": "one periodic stack of amorphous Mg₀.₇Si₀.₃O₁.₃ and Si(001), with two interfaces", "formula": "Mg42O94Si106", "method": "A stack is periodic, with two abrupt interfaces on Si(001), and has no native oxide, interlayer, hydrogen or fixed charge. The insulator has just enough extra anions to take the electrons of the faces' cut bonds. The insulator was melted and quenched between the faces by the learned potential PET-MAD, with every mass set to 25 u, under restraints that keep the channel whole, its back bonds free of anions, the anions apart and the film unpolarised. Then r²SCAN relaxed it for up to about eight steps at one k-point, with the channel's inner planes held, and lined up the two sides by the potentials at their atoms. The insulator's edges are medians over 6 cells of the glass alone, which PET-MAD quenched and r²SCAN relaxed. They are from PBE0 with 1/ε∞ of exact exchange, in one snapshot of PET-MAD's zero-point and 300 K vibrations. The channel's edges are HSE06's at r²SCAN's lattice, with the valence edge raised as spin–orbit coupling raises r²SCAN's. The code is our DFT code, but for the channel's lattice and spin–orbit shift and the glass's ε∞, which are VASP's.", "check_against_measurements": {"summary": "This method failed its check, against internal photoemission from one group on 12 channels and photoemission from seven groups on silicon. Between channels, a change in the insulator's conduction edge over the channel's valence edge was 0.68 eV off (root mean square), where 0.5 was allowed and predicting no change gives 0.70. A change of insulator was 0.69 eV off for electrons, against 0.64, and 0.87 for holes, against 0.92. Without silica, both were about twice as far off as predicting no change. Against internal photoemission, the conduction edges of insulators other than silica lay 0.5 eV too low on silicon, on average, and 0.5 eV too high on germanium. Barriers for holes were 0.7 eV too high on average, and Al₂O₃'s and HfO₂'s on silicon 0.9 to 2.3 eV too high. Nine of the alloy channels weren't compared, SiGe among them. The channel's gap, which the barrier for electrons subtracts, is unchecked, as are the density, the permittivity and the bonds.", "properties": {}}, "caveats": ["The potential feels no long-range field, and it sets where the ions near the interface end up, and so the interface's dipole. Melting eight pairs again in r²SCAN moved their mean barriers by up to 0.7 eV, and the standard errors leave that out.", "A stack has a gap if r²SCAN gives it over 0.3 eV at its one k-point. The others are averaged in, and the mean is unsound if they are the majority.", "By our own rule, a cell is partly crystallised if its cations' strongest Bragg peak is over half a perfect crystal's. Glassy ones have 0.15 to 0.4 of it, and some lie between.", "The hybrid's gaps of these glasses can miss those of real films by about 2 eV either way. Silica's is 9.9 eV against a measured 8.9 (Afanas'ev and Stesmans, 2000)."], "against_photoemission": "This very pair wasn't compared. In the check's MgO on Si, the insulator's conduction edge over the channel's valence edge is 0.80 eV below one group's measured value, and the barrier for holes is 0.31 eV above what follows from that group's gap of the insulator. This design may miss by another amount.", "this_stack": {"electron_barrier_ev": 0.858, "hole_barrier_ev": 5.05, "r2scan_gap_at_one_k_point_ev": 1.061}, "mean_of_all_stacks": {"electron_barrier_ev": 1.453, "hole_barrier_ev": 4.456, "percent_with_a_gap": 90.0}, "partly_crystallised": false, "strongest_bragg_peak_of_the_cations": 0.145, "mean_atom_of_the_channel_faces": {"bonds_to_insulator_anions": 2.062, "bonds_to_insulator_cations": 0.125, "bonds_along_the_face": 0.0, "share_with_under_four_bonds": 0.0}, "largest_force_left_ev_angstrom": 0.036, "quench_ps": 13.8, "structure_from_learned_potential": {"lattice_angstrom": [[10.88, 0.0, 0.0], [0.0, 10.88, 0.0], [0.0, 0.0, 31.921]], "sites_fractional": [["Si", 0.0169, 0.0299, 0.4249], ["Si", 0.2342, 0.2283, 0.4235], ["Si", 0.0077, 0.5109, 0.4348], ["Si", 0.2884, 0.798, 0.4284], ["Si", 0.5029, 0.0116, 0.4294], ["Si", 0.7258, 0.2226, 0.4294], ["Si", 0.5331, 0.532, 0.4314], ["Si", 0.7332, 0.7483, 0.4293], ["Si", 0.1201, 0.379, 0.3872], ["Si", 0.3826, 0.1289, 0.3819], ["Si", 0.1294, 0.8817, 0.3855], ["Si", 0.381, 0.6333, 0.3885], ["Si", 0.6243, 0.3758, 0.3873], ["Si", 0.8749, 0.1353, 0.3832], ["Si", 0.6243, 0.8816, 0.3845], ["Si", 0.8797, 0.6314, 0.3886], ["Si", 0.0031, 0.2552, 0.3411], ["Si", 0.2529, 0.0028, 0.3407], ["Si", 0.0024, 0.7524, 0.3431], ["Si", 0.253, 0.5038, 0.3447], ["Si", 0.503, 0.258, 0.3407], ["Si", 0.7532, 0.0016, 0.3416], ["Si", 0.5019, 0.7524, 0.3418], ["Si", 0.7547, 0.5011, 0.3441], ["Si", 0.125, 0.125, 0.2982], ["Si", 0.375, 0.375, 0.2982], ["Si", 0.125, 0.625, 0.2982], ["Si", 0.375, 0.875, 0.2982], ["Si", 0.625, 0.125, 0.2982], ["Si", 0.875, 0.375, 0.2982], ["Si", 0.625, 0.625, 0.2982], ["Si", 0.875, 0.875, 0.2982], ["Si", 0.0, 0.0, 0.2556], ["Si", 0.25, 0.25, 0.2556], ["Si", 0.0, 0.5, 0.2556], ["Si", 0.25, 0.75, 0.2556], ["Si", 0.5, 0.0, 0.2556], ["Si", 0.75, 0.25, 0.2556], ["Si", 0.5, 0.5, 0.2556], ["Si", 0.75, 0.75, 0.2556], ["Si", 0.125, 0.375, 0.213], ["Si", 0.375, 0.125, 0.213], ["Si", 0.125, 0.875, 0.213], ["Si", 0.375, 0.625, 0.213], ["Si", 0.625, 0.375, 0.213], ["Si", 0.875, 0.125, 0.213], ["Si", 0.625, 0.875, 0.213], ["Si", 0.875, 0.625, 0.213], ["Si", 0.0, 0.25, 0.1704], ["Si", 0.25, 0.0, 0.1704], ["Si", 0.0, 0.75, 0.1704], ["Si", 0.25, 0.5, 0.1704], ["Si", 0.5, 0.25, 0.1704], ["Si", 0.75, 0.0, 0.1704], ["Si", 0.5, 0.75, 0.1704], ["Si", 0.75, 0.5, 0.1704], ["Si", 0.125, 0.125, 0.1278], ["Si", 0.375, 0.375, 0.1278], ["Si", 0.125, 0.625, 0.1278], ["Si", 0.375, 0.875, 0.1278], ["Si", 0.625, 0.125, 0.1278], ["Si", 0.875, 0.375, 0.1278], ["Si", 0.625, 0.625, 0.1278], ["Si", 0.875, 0.875, 0.1278], ["Si", 0.0029, 0.9937, 0.085], ["Si", 0.2574, 0.2449, 0.0829], ["Si", 0.0079, 0.4922, 0.0848], ["Si", 0.244, 0.7526, 0.0859], ["Si", 0.5063, 0.9959, 0.0855], ["Si", 0.7443, 0.2529, 0.0858], ["Si", 0.5016, 0.4951, 0.0834], ["Si", 0.7539, 0.7453, 0.0842], ["Si", 0.1391, 0.3731, 0.0393], ["Si", 0.3821, 0.1115, 0.0404], ["Si", 0.1171, 0.8657, 0.0383], ["Si", 0.373, 0.6294, 0.0463], ["Si", 0.6188, 0.3626, 0.0372], ["Si", 0.8699, 0.1202, 0.0482], ["Si", 0.6351, 0.8759, 0.0422], ["Si", 0.8749, 0.6097, 0.0429], ["Si", 0.9862, 0.2513, 0.0079], ["Si", 0.2754, 0.9639, 0.9992], ["Si", 0.0072, 0.7085, 0.9962], ["Si", 0.2436, 0.5302, 0.9981], ["Si", 0.5257, 0.2025, 0.9931], ["Si", 0.7501, 0.0119, 0.9984], ["Si", 0.4891, 0.7638, 0.0053], ["Si", 0.7748, 0.4631, 0.999], ["Mg", 0.3747, 0.3712, 0.9209], ["Mg", 0.0485, 0.6167, 0.8304], ["O", 0.6834, 0.1816, 0.6723], ["O", 0.662, 0.8914, 0.8924], ["O", 0.8775, 0.3496, 0.991], ["O", 0.0735, 0.3803, 0.7359], ["O", 0.6126, 0.3816, 0.7135], ["Mg", 0.7982, 0.003, 0.5996], ["O", 0.6631, 0.0857, 0.4408], ["Si", 0.6651, 0.7985, 0.597], ["Si", 0.6332, 0.5054, 0.6839], ["O", 0.1758, 0.134, 0.7158], ["Mg", 0.6586, 0.793, 0.687], ["O", 0.0092, 0.1795, 0.9637], ["O", 0.2367, 0.7808, 0.4774], ["Mg", 0.3336, 0.745, 0.842], ["Mg", 0.4559, 0.6162, 0.9277], ["O", 0.9231, 0.0471, 0.7296], ["O", 0.0111, 0.4057, 0.9149], ["Mg", 0.9815, 0.5217, 0.5381], ["Mg", 0.155, 0.3576, 0.7898], ["Mg", 0.3957, 0.396, 0.6374], ["O", 0.6864, 0.6203, 0.711], ["O", 0.0404, 0.6883, 0.5205], ["O", 0.4284, 0.4468, 0.5768], ["Mg", 0.36, 0.1718, 0.7328], ["Mg", 0.7805, 0.007, 0.4846], ["O", 0.2883, 0.6089, 0.7206], ["O", 0.7571, 0.4971, 0.9493], ["O", 0.3221, 0.5077, 0.9554], ["O", 0.6581, 0.3723, 0.5631], ["Mg", 0.0271, 0.0077, 0.9504], ["Mg", 0.707, 0.2895, 0.622], ["Mg", 0.8513, 0.7381, 0.5219], ["O", 0.3191, 0.2698, 0.6769], ["Si", 0.3717, 0.1573, 0.5008], ["O", 0.2629, 0.574, 0.5207], ["O", 0.0615, 0.516, 0.5954], ["Mg", 0.7795, 0.0268, 0.7804], ["O", 0.5268, 0.8322, 0.7305], ["Mg", 0.1322, 0.9983, 0.7559], ["O", 0.0898, 0.246, 0.6465], ["Si", 0.2053, 0.172, 0.6674], ["O", 0.4412, 0.0434, 0.6982], ["O", 0.9409, 0.4717, 0.4778], ["Mg", 0.7604, 0.2744, 0.8412], ["O", 0.7767, 0.4519, 0.8594], ["Mg", 0.9991, 0.217, 0.7303], ["O", 0.3955, 0.8979, 0.4349], ["O", 0.6426, 0.1101, 0.8304], ["O", 0.2362, 0.2796, 0.898], ["O", 0.9518, 0.9708, 0.6453], ["O", 0.4646, 0.0187, 0.8917], ["O", 0.6572, 0.6328, 0.8219], ["Si", 0.403, 0.9092, 0.7186], ["Mg", 0.1776, 0.872, 0.6553], ["O", 0.0875, 0.7016, 0.6494], ["O", 0.2811, 0.6776, 0.6062], ["O", 0.1105, 0.1826, 0.7901], ["Mg", 0.397, 0.6272, 0.5626], ["Si", 0.1099, 0.9107, 0.859], ["O", 0.4995, 0.4735, 0.8912], ["O", 0.8617, 0.1941, 0.6082], ["O", 0.7772, 0.8186, 0.4724], ["Mg", 0.9962, 0.3534, 0.6099], ["O", 0.5548, 0.6838, 0.9703], ["O", 0.9353, 0.7188, 0.9516], ["O", 0.949, 0.6198, 0.7139], ["O", 0.1327, 0.5854, 0.4507], ["Si", 0.5168, 0.8796, 0.88], ["O", 0.2111, 0.0482, 0.6388], ["O", 0.4636, 0.2416, 0.9489], ["Si", 0.5714, 0.1986, 0.7976], ["O", 0.3075, 0.4149, 0.7648], ["O", 0.0741, 0.8742, 0.7113], ["Mg", 0.6607, 0.4081, 0.9072], ["Mg", 0.3736, 0.0106, 0.8172], ["Mg", 0.8413, 0.8353, 0.9122], ["O", 0.1319, 0.126, 0.4426], ["Mg", 0.223, 0.4221, 0.706], ["O", 0.6414, 0.6335, 0.4425], ["O", 0.1251, 0.618, 0.9863], ["O", 0.8395, 0.309, 0.7243], ["O", 0.4485, 0.2606, 0.5288], ["Mg", 0.597, 0.7856, 0.7896], ["O", 0.8402, 0.9652, 0.9606], ["O", 0.6317, 0.9243, 0.6267], ["O", 0.268, 0.0894, 0.5257], ["O", 0.4294, 0.1619, 0.7891], ["O", 0.3952, 0.6137, 0.8037], ["Si", 0.8897, 0.1919, 0.556], ["O", 0.1153, 0.4324, 0.8432], ["Mg", 0.0482, 0.0913, 0.6142], ["Si", 0.1624, 0.5964, 0.6217], ["O", 0.4903, 0.4831, 0.4762], ["O", 0.0117, 0.922, 0.8968], ["O", 0.4976, 0.5333, 0.6635], ["Si", 0.5167, 0.3276, 0.5676], ["O", 0.8832, 0.5731, 0.7938], ["O", 0.1503, 0.7706, 0.8475], ["O", 0.7667, 0.2787, 0.4731], ["Mg", 0.1127, 0.6866, 0.722], ["O", 0.3028, 0.2671, 0.4695], ["Mg", 0.1069, 0.0643, 0.5051], ["O", 0.8086, 0.5746, 0.544], ["Si", 0.1649, 0.6595, 0.4943], ["O", 0.2374, 0.4951, 0.6504], ["Mg", 0.8264, 0.7091, 0.7494], ["O", 0.7585, 0.8505, 0.7793], ["O", 0.7365, 0.2408, 0.9018], ["O", 0.8733, 0.1642, 0.809], ["O", 0.7354, 0.7075, 0.6308], ["O", 0.7843, 0.0983, 0.5407], ["O", 0.8338, 0.8326, 0.6968], ["O", 0.332, 0.8297, 0.6824], ["O", 0.8822, 0.6632, 0.8682], ["O", 0.4316, 0.7625, 0.8941], ["O", 0.5175, 0.2465, 0.6117], ["O", 0.7221, 0.4588, 0.6445], ["Mg", 0.5439, 0.0846, 0.6501], ["Si", 0.7021, 0.2598, 0.7152], ["Mg", 0.3485, 0.4233, 0.501], ["Mg", 0.3654, 0.6553, 0.6674], ["O", 0.3835, 0.8632, 0.9877], ["O", 0.9631, 0.0012, 0.4721], ["Mg", 0.638, 0.0876, 0.8971], ["Si", 0.9397, 0.9368, 0.6956], ["O", 0.4804, 0.8679, 0.8284], ["O", 0.0199, 0.1164, 0.5555], ["O", 0.5599, 0.7073, 0.5783], ["Mg", 0.9088, 0.5597, 0.9199], ["Mg", 0.8918, 0.2738, 0.9297], ["Si", 0.7927, 0.5837, 0.8355], ["Mg", 0.8983, 0.6882, 0.6605], ["Si", 0.1049, 0.3375, 0.8828], ["O", 0.7701, 0.8509, 0.5653], ["O", 0.2362, 0.9932, 0.8603], ["Si", 0.2947, 0.5649, 0.7697], ["O", 0.2144, 0.0164, 0.9561], ["O", 0.4677, 0.0742, 0.4766], ["O", 0.5969, 0.3373, 0.8126], ["Si", 0.0107, 0.1353, 0.8239], ["O", 0.1564, 0.6131, 0.7816], ["O", 0.6395, 0.1047, 0.9785], ["O", 0.0257, 0.2076, 0.869], ["Mg", 0.6902, 0.5527, 0.589], ["Mg", 0.92, 0.4672, 0.7412], ["O", 0.6537, 0.1695, 0.7538], ["Mg", 0.5294, 0.5007, 0.8293], ["O", 0.3123, 0.9448, 0.7594], ["Mg", 0.7818, 0.4165, 0.5093], ["Mg", 0.3044, 0.0942, 0.9094], ["O", 0.9195, 0.3381, 0.5505], ["O", 0.0359, 0.9828, 0.8187]]}, "structure_after_r2scan": {"lattice_angstrom": [[10.88, 0.0, 0.0], [0.0, 10.88, 0.0], [0.0, 0.0, 31.921]], "sites_fractional": [["Si", 0.0147, 0.0294, 0.4228], ["Si", 0.2294, 0.2295, 0.4213], ["Si", 0.0011, 0.5128, 0.4319], ["Si", 0.2866, 0.8013, 0.427], ["Si", 0.4996, 0.0146, 0.4272], ["Si", 0.7222, 0.2229, 0.4274], ["Si", 0.5308, 0.532, 0.4296], ["Si", 0.73, 0.748, 0.4264], ["Si", 0.116, 0.3801, 0.3861], ["Si", 0.3792, 0.1311, 0.3808], ["Si", 0.128, 0.8823, 0.3844], ["Si", 0.3778, 0.6345, 0.3886], ["Si", 0.6217, 0.3764, 0.3864], ["Si", 0.872, 0.1349, 0.3821], ["Si", 0.6199, 0.8825, 0.3833], ["Si", 0.8772, 0.6338, 0.3868], ["Si", 0.0017, 0.2535, 0.3403], ["Si", 0.2521, 0.003, 0.3399], ["Si", 0.0027, 0.7524, 0.342], ["Si", 0.2521, 0.5041, 0.3442], ["Si", 0.5024, 0.2577, 0.34], ["Si", 0.7516, 0.0001, 0.3408], ["Si", 0.5002, 0.751, 0.3412], ["Si", 0.7535, 0.5006, 0.3432], ["Si", 0.125, 0.125, 0.2982], ["Si", 0.375, 0.375, 0.2982], ["Si", 0.125, 0.625, 0.2982], ["Si", 0.375, 0.875, 0.2982], ["Si", 0.625, 0.125, 0.2982], ["Si", 0.875, 0.375, 0.2982], ["Si", 0.625, 0.625, 0.2982], ["Si", 0.875, 0.875, 0.2982], ["Si", 0.0, 0.0, 0.2556], ["Si", 0.25, 0.25, 0.2556], ["Si", 0.0, 0.5, 0.2556], ["Si", 0.25, 0.75, 0.2556], ["Si", 0.5, 0.0, 0.2556], ["Si", 0.75, 0.25, 0.2556], ["Si", 0.5, 0.5, 0.2556], ["Si", 0.75, 0.75, 0.2556], ["Si", 0.125, 0.375, 0.213], ["Si", 0.375, 0.125, 0.213], ["Si", 0.125, 0.875, 0.213], ["Si", 0.375, 0.625, 0.213], ["Si", 0.625, 0.375, 0.213], ["Si", 0.875, 0.125, 0.213], ["Si", 0.625, 0.875, 0.213], ["Si", 0.875, 0.625, 0.213], ["Si", 0.0, 0.25, 0.1704], ["Si", 0.25, 0.0, 0.1704], ["Si", 0.0, 0.75, 0.1704], ["Si", 0.25, 0.5, 0.1704], ["Si", 0.5, 0.25, 0.1704], ["Si", 0.75, 0.0, 0.1704], ["Si", 0.5, 0.75, 0.1704], ["Si", 0.75, 0.5, 0.1704], ["Si", 0.125, 0.125, 0.1278], ["Si", 0.375, 0.375, 0.1278], ["Si", 0.125, 0.625, 0.1278], ["Si", 0.375, 0.875, 0.1278], ["Si", 0.625, 0.125, 0.1278], ["Si", 0.875, 0.375, 0.1278], ["Si", 0.625, 0.625, 0.1278], ["Si", 0.875, 0.875, 0.1278], ["Si", 0.0024, 0.9942, 0.085], ["Si", 0.2554, 0.2462, 0.0828], ["Si", 0.0058, 0.4934, 0.0844], ["Si", 0.2439, 0.7517, 0.0857], ["Si", 0.5041, 0.9979, 0.0849], ["Si", 0.7448, 0.2531, 0.086], ["Si", 0.4993, 0.4969, 0.0835], ["Si", 0.7527, 0.7459, 0.0843], ["Si", 0.1351, 0.3727, 0.0386], ["Si", 0.3767, 0.113, 0.0393], ["Si", 0.1155, 0.8652, 0.0382], ["Si", 0.3708, 0.629, 0.0452], ["Si", 0.6181, 0.3652, 0.0379], ["Si", 0.87, 0.1212, 0.048], ["Si", 0.6312, 0.8742, 0.0422], ["Si", 0.8725, 0.611, 0.0422], ["Si", 0.9827, 0.2514, 0.0061], ["Si", 0.2714, 0.9629, 0.9982], ["Si", 0.0051, 0.7098, 0.9957], ["Si", 0.2374, 0.5302, 0.9981], ["Si", 0.5239, 0.2081, 0.9947], ["Si", 0.7464, 0.0121, 0.0004], ["Si", 0.4855, 0.7646, 0.0039], ["Si", 0.7725, 0.4637, 0.9986], ["Mg", 0.3671, 0.3678, 0.921], ["Mg", 0.0334, 0.6134, 0.8292], ["O", 0.6713, 0.1854, 0.6705], ["O", 0.6501, 0.8954, 0.8929], ["O", 0.8739, 0.3498, 0.9894], ["O", 0.0593, 0.3852, 0.7319], ["O", 0.5963, 0.3855, 0.7104], ["Mg", 0.7859, 0.0022, 0.5954], ["O", 0.6568, 0.0848, 0.4377], ["Si", 0.6526, 0.801, 0.5948], ["Si", 0.6197, 0.5093, 0.6815], ["O", 0.1677, 0.1401, 0.7129], ["Mg", 0.6447, 0.7963, 0.6867], ["O", 0.0028, 0.1792, 0.9615], ["O", 0.2293, 0.784, 0.4753], ["Mg", 0.3181, 0.7514, 0.8426], ["Mg", 0.4447, 0.6175, 0.9274], ["O", 0.9236, 0.0528, 0.7233], ["O", 0.0018, 0.4036, 0.912], ["Mg", 0.9718, 0.5217, 0.5341], ["Mg", 0.1405, 0.3558, 0.786], ["Mg", 0.3844, 0.4007, 0.6346], ["O", 0.6715, 0.623, 0.7094], ["O", 0.0327, 0.6897, 0.5179], ["O", 0.4185, 0.4502, 0.5744], ["Mg", 0.3488, 0.1711, 0.7275], ["Mg", 0.777, 0.0049, 0.4809], ["O", 0.2731, 0.6151, 0.7188], ["O", 0.7525, 0.4974, 0.9487], ["O", 0.3148, 0.5051, 0.9551], ["O", 0.6487, 0.3756, 0.5609], ["Mg", 0.0185, 0.0046, 0.9506], ["Mg", 0.6962, 0.2926, 0.6203], ["Mg", 0.8429, 0.7383, 0.5196], ["O", 0.3072, 0.2728, 0.6724], ["Si", 0.3657, 0.1601, 0.4988], ["O", 0.2564, 0.5763, 0.5177], ["O", 0.0545, 0.5141, 0.591], ["Mg", 0.7348, 0.0194, 0.7899], ["O", 0.5071, 0.8297, 0.7282], ["Mg", 0.1103, 0.004, 0.7504], ["O", 0.0747, 0.2499, 0.6441], ["Si", 0.192, 0.1755, 0.6641], ["O", 0.4291, 0.0419, 0.6946], ["O", 0.9296, 0.4747, 0.4743], ["Mg", 0.7305, 0.2641, 0.8419], ["O", 0.7567, 0.4429, 0.8569], ["Mg", 0.9844, 0.2223, 0.7262], ["O", 0.3962, 0.8979, 0.4353], ["O", 0.6098, 0.1107, 0.8265], ["O", 0.2275, 0.2767, 0.8964], ["O", 0.9352, 0.9672, 0.6404], ["O", 0.4501, 0.0191, 0.8955], ["O", 0.6426, 0.6291, 0.8211], ["Si", 0.3861, 0.909, 0.7149], ["Mg", 0.1633, 0.8709, 0.6508], ["O", 0.0698, 0.7, 0.6454], ["O", 0.2668, 0.6812, 0.6031], ["O", 0.0747, 0.1866, 0.7849], ["Mg", 0.386, 0.6318, 0.5604], ["Si", 0.0947, 0.9096, 0.8569], ["O", 0.4875, 0.4743, 0.8908], ["O", 0.8492, 0.1961, 0.6045], ["O", 0.7726, 0.8191, 0.4696], ["Mg", 0.9857, 0.3551, 0.6055], ["O", 0.55, 0.6864, 0.968], ["O", 0.9324, 0.7233, 0.9509], ["O", 0.9324, 0.6235, 0.7127], ["O", 0.1256, 0.5867, 0.4486], ["Si", 0.5052, 0.8846, 0.8802], ["O", 0.1935, 0.0505, 0.6361], ["O", 0.4768, 0.248, 0.9478], ["Si", 0.5428, 0.2042, 0.7946], ["O", 0.2921, 0.4218, 0.7627], ["O", 0.0613, 0.8732, 0.7062], ["Mg", 0.6485, 0.4085, 0.9083], ["Mg", 0.3566, 0.0091, 0.812], ["Mg", 0.8269, 0.8402, 0.9137], ["O", 0.1287, 0.1258, 0.4404], ["Mg", 0.2108, 0.4268, 0.7036], ["O", 0.6406, 0.6323, 0.4404], ["O", 0.121, 0.6181, 0.9838], ["O", 0.8213, 0.3101, 0.7248], ["O", 0.44, 0.2637, 0.527], ["Mg", 0.5723, 0.7764, 0.7884], ["O", 0.8313, 0.9668, 0.9609], ["O", 0.6191, 0.9299, 0.6224], ["O", 0.2628, 0.0906, 0.5238], ["O", 0.4009, 0.1669, 0.7856], ["O", 0.3791, 0.622, 0.8021], ["Si", 0.8799, 0.1927, 0.5523], ["O", 0.1077, 0.4285, 0.8405], ["Mg", 0.03, 0.095, 0.6126], ["Si", 0.1497, 0.5979, 0.6184], ["O", 0.4909, 0.4827, 0.475], ["O", 0.9987, 0.927, 0.895], ["O", 0.4854, 0.5385, 0.6604], ["Si", 0.5074, 0.3312, 0.5656], ["O", 0.8668, 0.5701, 0.7926], ["O", 0.133, 0.7681, 0.8468], ["O", 0.7611, 0.276, 0.472], ["Mg", 0.0961, 0.6892, 0.7202], ["O", 0.2962, 0.2697, 0.4676], ["Mg", 0.1018, 0.0652, 0.5034], ["O", 0.7996, 0.5756, 0.5417], ["Si", 0.1576, 0.6623, 0.4917], ["O", 0.2261, 0.4992, 0.6479], ["Mg", 0.8092, 0.7104, 0.7486], ["O", 0.7315, 0.848, 0.7774], ["O", 0.7216, 0.2384, 0.9029], ["O", 0.8457, 0.1482, 0.8127], ["O", 0.72, 0.7115, 0.6296], ["O", 0.778, 0.0953, 0.537], ["O", 0.8195, 0.8372, 0.6954], ["O", 0.3176, 0.8318, 0.6778], ["O", 0.8688, 0.6529, 0.8673], ["O", 0.4215, 0.7639, 0.893], ["O", 0.5078, 0.2501, 0.6095], ["O", 0.7108, 0.4628, 0.6426], ["Mg", 0.5326, 0.0869, 0.6469], ["Si", 0.6844, 0.2629, 0.7137], ["Mg", 0.3437, 0.4274, 0.498], ["Mg", 0.3509, 0.6575, 0.6651], ["O", 0.3802, 0.864, 0.9858], ["O", 0.9607, 0.9998, 0.47], ["Mg", 0.6092, 0.098, 0.9132], ["Si", 0.9274, 0.9386, 0.6914], ["O", 0.4672, 0.8742, 0.8281], ["O", 0.0123, 0.1203, 0.553], ["O", 0.5487, 0.7091, 0.5757], ["Mg", 0.9055, 0.5619, 0.9207], ["Mg", 0.8817, 0.273, 0.9283], ["Si", 0.7772, 0.576, 0.8347], ["Mg", 0.8823, 0.6906, 0.6593], ["Si", 0.0959, 0.3343, 0.8802], ["O", 0.7601, 0.848, 0.563], ["O", 0.2251, 0.987, 0.8572], ["Si", 0.278, 0.5712, 0.7681], ["O", 0.2057, 0.0123, 0.9551], ["O", 0.4633, 0.0799, 0.4743], ["O", 0.5695, 0.34, 0.8111], ["Si", 0.989, 0.132, 0.8218], ["O", 0.1388, 0.6167, 0.7796], ["O", 0.634, 0.1039, 0.9796], ["O", 0.018, 0.2049, 0.8659], ["Mg", 0.6799, 0.5561, 0.5865], ["Mg", 0.9049, 0.4695, 0.7398], ["O", 0.6246, 0.176, 0.7508], ["Mg", 0.5116, 0.5024, 0.8296], ["O", 0.2942, 0.9444, 0.7552], ["Mg", 0.7691, 0.4203, 0.5058], ["Mg", 0.2837, 0.0877, 0.9064], ["O", 0.9097, 0.3388, 0.5465], ["O", 0.0247, 0.9816, 0.8162]]}, "definitions": "The barrier for holes is the channel's valence edge less the insulator's, and that for electrons is the insulator's conduction edge less the channel's. By our own rule, the glass's valence edge passes over one filled level for every 20 anions, which in oxides usually puts it 0.2 to 0.7 eV under the highest, and with nitrogen can put it further. Its conduction edge passes over up to as many empty levels that are spread over fewer than ten atoms.", "run_times": ["r²SCAN and HSE06 on the channel's crystal in our DFT code (8 atoms): 26 s on 16 vCPUs (Intel Xeon).", "melt, quench and vibrations of the glass with PET-MAD, 6 runs (124 atoms): 2,793 to 3,827 s each on 4 vCPUs (AMD EPYC).", "r²SCAN relaxation of the glass in our DFT code, 6 runs (124 atoms): 147 to 289 s each on 16 vCPUs (AMD EPYC, Intel Xeon).", "levels of the glass in our DFT code, once with HSE06 and twice with dielectric-dependent PBE0, 6 runs (124 atoms): 283 to 440 s each on 16 vCPUs (AMD EPYC, Intel Xeon).", "melt and quench of the insulator on the channel with PET-MAD, 10 runs (242 atoms): 721 to 1,336 s each on 16 vCPUs (AMD EPYC, Intel Xeon).", "r²SCAN relaxation of the stack in our DFT code, 10 runs (242 atoms): 90 to 285 s each on 16 vCPUs (AMD EPYC, Intel Xeon)."]}